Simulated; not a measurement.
{"formula": "V3Te2", "space_group": "I4/mmm", "property": "Raman spectrum", "method": {"name": "harmonic modes at Γ, from force constants by displacements in r²SCAN+rVV10", "program": "The DFT code, with our own scripts for the modes and their symmetries", "known_error": "In our tests on 8 metals, half of 23 measured Raman lines were met within 2.1%, but three were 13 to 15% off."}, "notes": ["Only a few kinds of bond are examined in naming a mode's motion, so it may also stretch others.", "The lines' areas aren't calculated.", "The magnetic order has less symmetry than the atoms, and the modes are averaged over its domains, so any splitting that it causes is left out.", "Scattering by magnons is left out.", "The k-points can move a metal's low modes far: in our tests a denser mesh raised one by half in one metal, and made a large imaginary one real in another.", "The values leave out spin–orbit coupling.", "The remaining notes are on the crystal's structure and ground state.", "r²SCAN+rVV10 can give a metal moments that are too large, or that the real one lacks, and can choose the wrong order."], "caution": "Some of these results are doubtful; see the notes after them.", "values": {"lines_allowed_by_symmetry": 4, "strongest_line_cm-1": null, "strongest_line_percent_of_area": null, "strongest_line_efficiency_1e-9_per_cm_per_sr": null, "total_efficiency_1e-9_per_cm_per_sr": null, "lines": [{"frequency_cm-1": 51, "symmetry": "Eg", "kinetic_energy_and_motion": "Te 81%, V 19%"}, {"frequency_cm-1": 124, "symmetry": "A1g", "kinetic_energy_and_motion": "Te 88%"}, {"frequency_cm-1": 188, "symmetry": "Eg", "kinetic_energy_and_motion": "V 81%, Te 19%; stretches V–Te"}, {"frequency_cm-1": 240, "symmetry": "A1g", "kinetic_energy_and_motion": "V 88%; stretches V–Te"}], "optical_modes_by_where_symmetry_allows_them": {"Raman": "2A1g + 2Eg", "infrared": "2A2u + 2Eu"}}, "structure": {"cell": {"a": 3.329, "c": 17.889}, "sites": [["V", "2a", 0, 0, 0], ["V", "4e", 0, 0, 0.4266], ["Te", "4e", 0, 0, 0.1562]], "relaxed_in": "r²SCAN+rVV10", "starting_structure": "a calculated one from the Open Quantum Materials Database"}, "ground_state": {"method": "r²SCAN+rVV10", "program": "dft", "energy_above_hull_meV_per_atom": 247, "magnetic_order": "ferrimagnetic"}, "notes_on_the_results": {"notes": ["In r²SCAN+rVV10 the crystal has no gap, so any laser would be in resonance.", "A separate calculation of its harmonic spectrum, by frozen waves, found no imaginary mode at its own wavevectors."]}, "run_times": {"this_property": ["r²SCAN+rVV10 finite-difference Γ-point phonons with their ground state (10 atoms, 448 k-points, spin-polarised): 31 min on 16 vCPUs (Intel Xeon)."]}}